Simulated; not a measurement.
{"material": "Cu₃Au(111) on Ta₂C(0001) (anti-CdI₂ structure)", "family": "metal films on conducting carbides and nitrides", "design": {"metal": "Cu3Au(111)", "substrate": "Ta2C(0001)"}, "interface": "Cu₃Au(111) on Ta₂C(0001) (anti-CdI₂ structure)", "metal_structure": "L1₂", "model": "A clean film on a clean face, at 0 K. It is strained to a common cell with at least six of its atoms to a layer, and never to a smaller one or a multiple of that, even where the two lattices match, so it usually meets the face at many different sites. The work of adhesion is the work to part them, or twice the metal's surface energy if that is less. The contact angle follows from it by the Young–Dupré equation.", "method": "r²SCAN+rVV10 with PAW at 450 eV, in the DFT code. The learned potential PET-MAD searched for the face's reconstruction and the film's placing, and DFT relaxed the lowest that it found, with the ceramic's lower half held and the film's outer layers rigid. There is no dipole correction. Each material's crystal and surface energy, and an insulator's band edges, were calculated once beforehand, and aren't among this design's timed runs.", "check_against_measurements": {"summary": "The work of adhesion was compared with published wetting, mostly read at second hand (Samsonov 1980, Xiao 1996, Nicholas 1998, Frage 2002, and others). Nearly all is of liquid drops, whose works were divided by 0.78, the median ratio of the liquids' measured tensions to the calculated surface energies. Only six pairs on these crystals were scored, too few for a verdict. Changes between Ag, Cu, Co and Ni on TiN were 0.89 J/m² off, against 1.68 for predicting none. The one change of substrate was 2.7 J/m² off, against a single doubtful angle for Co on ZrN, so the least change is supported only for a change of metal. On TiN and TiC, Ag, Cu, Co and Sn came out 0.5 to 1.2 J/m² too high. Pairs that reacted in the laboratory or were disputed were left out, though some are allowed here, such as Co on TiC. The angle was not scored, and the height is unchecked. Those six are all on the rock salt structure. Two that were found later, Cu on Mo₂C and Ag on Ti₂SnC, were missed by 0.1 and 0.2 J/m². The second was calculated to wet fully, so its value is just twice silver's surface energy. The other structures are unchecked, as are films of Sb, Bi and compounds.", "properties": {"work of adhesion": {"bar": "missed, with an error in a change of 1.30 J/m² where at most 0.45 was allowed, on 4 independent changes where 8 were needed", "least_change_taken_as_resolved": "1.5 J/m²"}}}, "warnings": ["The film is perfectly ordered, and none of its elements is let gather at a face. Its contact angle is only formal."], "caution": "Some of these results are doubtful; see the notes after them.", "work_of_adhesion_J_per_m2": 3.26, "work_to_part_J_per_m2": 4.26, "work_to_part_before_sides_relax_J_per_m2": 4.57, "work_to_part_by_PET_MAD_J_per_m2": 3.67, "given_back_as_sides_relax_J_per_m2": {"film": 0.27, "ceramic": 0.04}, "contact_angle_degrees": 0, "metal_surface_energy_J_per_m2": 1.63, "ceramic_surface_energy_mean_of_both_faces_J_per_m2": 3.41, "first_layer_above_highest_ceramic_atom_angstrom": 2.23, "first_layer_to_nearest_ceramic_atom": {"Au–Ta": {"least_angstrom": 2.69, "mean_angstrom": 2.74, "film_atoms": 6, "film_atoms_near_the_least": 6, "near_means_within_angstrom": 0.35}, "Au–C": {"least_angstrom": 3.53, "mean_angstrom": 3.68, "film_atoms": 6, "film_atoms_near_the_least": 6, "near_means_within_angstrom": 0.35}, "Cu–Ta": {"least_angstrom": 2.57, "mean_angstrom": 2.64, "film_atoms": 18, "film_atoms_near_the_least": 18, "near_means_within_angstrom": 0.35}, "Cu–C": {"least_angstrom": 3.3, "mean_angstrom": 3.69, "film_atoms": 18, "film_atoms_near_the_least": 10, "near_means_within_angstrom": 0.35}}, "in_the_top_angstrom_of_a_cell_of_the_bare_face": "1 Ta", "area_angstrom2": 141.7, "film_principal_strains": [0.0523, -0.0613], "angle_as_laid_between_film_shortest_in_plane_bond_and_face_shortest_repeat_degrees": 24.5, "k_mesh": [5, 1, 1], "crystals": ["Ta₂C is indexed in P-3m1, with a = 3.103 Å, c = 4.933 Å, as DFT relaxed it. It started from the Crystallography Open Database's entry 8101059, which PET-MAD relaxed first.", "Cu₃Au is indexed in Pm-3m, with a = 3.716 Å, as DFT relaxed it. It started from the Crystallography Open Database's entry 9013496, which PET-MAD relaxed first."], "structure_relaxed_by_PET_MAD": {"cell_angstrom": [[-4.654, 2.687, 0.0], [-10.86, -24.184, 0.0], [0.0, 0.0, 27.25]], "elements": ["Ta", "Ta", "Ta", "Ta", "Ta", "Ta", "Ta", "Ta", "Ta", "Ta", "Ta", "Ta", "Ta", "Ta", "Ta", "Ta", "Ta", "C", "C", "C", "C", "C", "C", "C", "C", "C", "C", "C", "C", "C", "C", "C", "C", "C", "Ta", "Ta", "Ta", "Ta", "Ta", "Ta", "Ta", "Ta", "Ta", "Ta", "Ta", "Ta", "Ta", "Ta", "Ta", "Ta", "Ta", "Ta", "Ta", "Ta", "Ta", "Ta", "Ta", "Ta", "Ta", "Ta", "Ta", "Ta", "Ta", "Ta", "Ta", "Ta", "Ta", "Ta", "C", "C", "C", "C", "C", "C", "C", "C", "C", "C", "C", "C", "C", "C", "C", "C", "C", "Ta", "Ta", "Ta", "Ta", "Ta", "Ta", "Ta", "Ta", "Ta", "Ta", "Ta", "Ta", "Ta", "Ta", "Ta", "Ta", "Ta", "Cu", "Cu", "Cu", "Cu", "Cu", "Cu", "Cu", "Cu", "Cu", "Cu", "Cu", "Cu", "Cu", "Cu", "Cu", "Cu", "Cu", "Cu", "Au", "Au", "Au", "Au", "Au", "Au", "Cu", "Cu", "Cu", "Cu", "Cu", "Cu", "Cu", "Cu", "Cu", "Cu", "Cu", "Cu", "Cu", "Cu", "Cu", "Cu", "Cu", "Cu", "Au", "Au", "Au", "Au", "Au", "Au", "Cu", "Cu", "Cu", "Cu", "Cu", "Cu", "Cu", "Cu", "Cu", "Cu", "Cu", "Cu", "Cu", "Cu", "Cu", "Cu", "Cu", "Cu", "Au", "Au", "Au", "Au", "Au", "Au", "Cu", "Cu", "Cu", "Cu", "Cu", "Cu", "Cu", "Cu", "Cu", "Cu", "Cu", "Cu", "Cu", "Cu", "Cu", "Cu", "Cu", "Cu", "Au", "Au", "Au", "Au", "Au", "Au"], "positions_angstrom": [[-13.961, -20.602, 5.5], [-12.41, -17.915, 5.5], [-10.858, -20.602, 5.5], [-10.858, -15.228, 5.5], [-9.307, -17.915, 5.5], [-9.307, -12.541, 5.5], [-7.756, -15.228, 5.5], [-7.756, -9.854, 5.5], [-6.204, -12.541, 5.5], [-6.204, -7.166, 5.5], [-4.653, -9.854, 5.5], [-4.653, -4.479, 5.5], [-7.756, -4.479, 5.5], [-3.101, -1.792, 5.5], [-6.204, -1.792, 5.5], [-1.55, 0.895, 5.5], [-4.653, 0.895, 5.5], [-12.411, -21.497, 6.71], [-10.859, -18.81, 6.71], [-13.962, -18.81, 6.71], [-9.308, -16.123, 6.71], [-12.411, -16.123, 6.71], [-7.756, -13.436, 6.71], [-10.859, -13.436, 6.71], [-6.205, -10.749, 6.71], [-9.308, -10.749, 6.71], [-4.654, -8.062, 6.71], [-7.756, -8.062, 6.71], [-3.102, -5.375, 6.71], [-6.205, -5.375, 6.71], [-1.551, -2.688, 6.71], [-4.654, -2.688, 6.71], [-4.654, 2.687, 6.71], [-3.102, -0.0, 6.71], [-10.86, -22.393, 7.956], [-9.308, -19.706, 7.956], [-12.411, -19.706, 7.956], [-7.757, -17.018, 7.956], [-10.86, -17.018, 7.956], [-10.86, -11.644, 7.956], [-9.308, -14.331, 7.956], [-9.308, -8.957, 7.956], [-7.757, -11.644, 7.956], [-7.757, -6.27, 7.956], [-6.206, -8.957, 7.956], [-6.206, -3.583, 7.956], [-4.654, -6.27, 7.956], [-4.654, -0.896, 7.956], [-3.103, -3.583, 7.956], [-3.103, 1.791, 7.956], [-1.551, -0.896, 7.956], [-13.962, -20.595, 10.404], [-12.415, -17.922, 10.408], [-10.855, -20.608, 10.405], [-10.851, -15.232, 10.399], [-9.3, -17.917, 10.396], [-9.293, -12.536, 10.401], [-7.753, -15.219, 10.404], [-7.762, -9.834, 10.4], [-6.204, -12.53, 10.405], [-6.209, -7.152, 10.407], [-4.661, -9.835, 10.406], [-4.651, -4.48, 10.404], [-7.754, -4.473, 10.401], [-3.1, -1.785, 10.396], [-6.202, -1.797, 10.394], [-1.556, 0.887, 10.404], [-4.651, 0.894, 10.403], [-12.413, -21.498, 11.643], [-10.858, -18.813, 11.629], [-13.951, -18.819, 11.689], [-9.295, -16.119, 11.659], [-12.41, -16.134, 11.661], [-7.755, -13.431, 11.68], [-10.845, -13.438, 11.626], [-6.203, -10.724, 11.632], [-9.293, -10.735, 11.658], [-4.665, -8.056, 11.656], [-7.774, -8.032, 11.647], [-3.09, -5.375, 11.661], [-6.195, -5.373, 11.662], [-1.542, -2.686, 11.631], [-4.662, -2.697, 11.647], [-0.015, -0.006, 11.644], [-3.092, -0.012, 11.68], [-10.877, -22.408, 12.878], [-9.338, -19.695, 12.895], [-12.371, -19.723, 12.92], [-7.731, -17.021, 12.865], [-10.842, -17.035, 12.868], [-10.824, -11.661, 12.861], [-9.326, -14.321, 12.927], [-9.32, -8.93, 12.912], [-7.718, -11.61, 12.894], [-7.76, -6.221, 12.908], [-6.257, -8.928, 12.909], [-6.217, -3.602, 12.924], [-4.624, -6.293, 12.898], [-4.661, -0.925, 12.876], [-3.087, -3.546, 12.858], [-3.118, 1.81, 12.86], [-1.544, -0.932, 12.955], [-17.337, -19.594, 15.16], [-23.921, -41.185, 15.318], [-21.384, -27.6, 15.18], [-17.032, -24.884, 15.12], [-24.224, -36.151, 15.47], [-21.585, -32.119, 14.962], [-17.134, -21.987, 15.532], [-23.976, -43.69, 15.378], [-20.601, -29.924, 15.268], [-16.528, -27.232, 15.441], [-24.404, -38.628, 15.18], [-20.005, -36.536, 14.968], [-15.001, -20.952, 15.136], [-26.503, -39.828, 15.195], [-18.563, -28.716, 15.08], [-19.066, -23.464, 15.074], [-22.243, -37.28, 15.098], [-24.053, -31.624, 15.233], [-14.916, -23.554, 15.191], [-26.189, -42.337, 15.182], [-18.712, -31.909, 15.206], [-19.198, -26.254, 15.212], [-21.893, -39.758, 15.18], [-22.132, -34.576, 15.21], [-15.632, -22.401, 17.489], [-27.026, -41.191, 17.441], [-19.232, -30.422, 17.4], [-19.774, -25.062, 17.494], [-22.872, -38.49, 17.374], [-23.336, -33.141, 17.276], [-15.456, -25.135, 17.31], [-15.92, -19.748, 17.334], [-18.99, -33.106, 17.495], [-19.6, -27.78, 17.353], [-22.587, -41.172, 17.447], [-23.022, -35.763, 17.527], [-18.107, -21.004, 17.536], [-24.754, -42.512, 17.484], [-21.662, -29.054, 17.409], [-17.6, -26.363, 17.491], [-25.198, -37.168, 17.494], [-20.978, -34.455, 17.467], [-17.725, -23.704, 17.414], [-13.567, -21.054, 17.423], [-21.311, -31.733, 17.433], [-17.221, -29.02, 17.401], [-24.94, -39.86, 17.427], [-20.758, -37.186, 17.388], [-18.507, -22.437, 19.604], [-25.23, -43.934, 19.604], [-22.127, -30.498, 19.604], [-17.99, -27.811, 19.604], [-25.747, -38.56, 19.604], [-21.61, -35.873, 19.604], [-14.112, -22.437, 19.604], [-25.489, -41.247, 19.604], [-17.732, -30.498, 19.604], [-18.249, -25.124, 19.604], [-21.352, -38.56, 19.604], [-21.869, -33.186, 19.604], [-16.18, -23.781, 19.604], [-27.557, -42.59, 19.604], [-19.8, -31.842, 19.604], [-20.318, -26.468, 19.604], [-23.42, -39.903, 19.604], [-23.937, -34.529, 19.604], [-16.439, -21.094, 19.604], [-23.162, -42.591, 19.604], [-20.059, -29.155, 19.604], [-15.922, -26.468, 19.604], [-23.679, -37.216, 19.604], [-19.542, -34.529, 19.604], [-17.301, -19.75, 21.75], [-24.024, -41.247, 21.75], [-20.921, -27.811, 21.75], [-16.784, -25.124, 21.75], [-24.541, -35.873, 21.75], [-20.404, -33.186, 21.75], [-17.042, -22.437, 21.75], [-23.765, -43.934, 21.75], [-20.662, -30.498, 21.75], [-16.525, -27.811, 21.75], [-24.282, -38.56, 21.75], [-20.145, -35.873, 21.75], [-14.974, -21.094, 21.75], [-26.351, -39.904, 21.75], [-18.594, -29.155, 21.75], [-19.111, -23.781, 21.75], [-22.214, -37.216, 21.75], [-22.731, -31.842, 21.75], [-14.715, -23.781, 21.75], [-26.092, -42.591, 21.75], [-18.335, -31.842, 21.75], [-18.852, -26.468, 21.75], [-21.955, -39.903, 21.75], [-22.472, -34.529, 21.75]]}, "structure_relaxed_by_DFT": {"cell_angstrom": [[-4.654, 2.687, 0.0], [-10.86, -24.184, 0.0], [0.0, 0.0, 27.25]], "elements": ["Ta", "Ta", "Ta", "Ta", "Ta", "Ta", "Ta", "Ta", "Ta", "Ta", "Ta", "Ta", "Ta", "Ta", "Ta", "Ta", "Ta", "C", "C", "C", "C", "C", "C", "C", "C", "C", "C", "C", "C", "C", "C", "C", "C", "C", "Ta", "Ta", "Ta", "Ta", "Ta", "Ta", "Ta", "Ta", "Ta", "Ta", "Ta", "Ta", "Ta", "Ta", "Ta", "Ta", "Ta", "Ta", "Ta", "Ta", "Ta", "Ta", "Ta", "Ta", "Ta", "Ta", "Ta", "Ta", "Ta", "Ta", "Ta", "Ta", "Ta", "Ta", "C", "C", "C", "C", "C", "C", "C", "C", "C", "C", "C", "C", "C", "C", "C", "C", "C", "Ta", "Ta", "Ta", "Ta", "Ta", "Ta", "Ta", "Ta", "Ta", "Ta", "Ta", "Ta", "Ta", "Ta", "Ta", "Ta", "Ta", "Cu", "Cu", "Cu", "Cu", "Cu", "Cu", "Cu", "Cu", "Cu", "Cu", "Cu", "Cu", "Cu", "Cu", "Cu", "Cu", "Cu", "Cu", "Au", "Au", "Au", "Au", "Au", "Au", "Cu", "Cu", "Cu", "Cu", "Cu", "Cu", "Cu", "Cu", "Cu", "Cu", "Cu", "Cu", "Cu", "Cu", "Cu", "Cu", "Cu", "Cu", "Au", "Au", "Au", "Au", "Au", "Au", "Cu", "Cu", "Cu", "Cu", "Cu", "Cu", "Cu", "Cu", "Cu", "Cu", "Cu", "Cu", "Cu", "Cu", "Cu", "Cu", "Cu", "Cu", "Au", "Au", "Au", "Au", "Au", "Au", "Cu", "Cu", "Cu", "Cu", "Cu", "Cu", "Cu", "Cu", "Cu", "Cu", "Cu", "Cu", "Cu", "Cu", "Cu", "Cu", "Cu", "Cu", "Au", "Au", "Au", "Au", "Au", "Au"], "positions_angstrom": [[-13.961, -20.602, 5.5], [-12.41, -17.915, 5.5], [-10.858, -20.602, 5.5], [-10.858, -15.228, 5.5], [-9.307, -17.915, 5.5], [-9.307, -12.541, 5.5], [-7.756, -15.228, 5.5], [-7.756, -9.854, 5.5], [-6.204, -12.541, 5.5], [-6.204, -7.166, 5.5], [-4.653, -9.854, 5.5], [-4.653, -4.479, 5.5], [-7.756, -4.479, 5.5], [-3.101, -1.792, 5.5], [-6.204, -1.792, 5.5], [-1.55, 0.895, 5.5], [-4.653, 0.895, 5.5], [-12.411, -21.497, 6.71], [-10.859, -18.81, 6.71], [-13.962, -18.81, 6.71], [-9.308, -16.123, 6.71], [-12.411, -16.123, 6.71], [-7.756, -13.436, 6.71], [-10.859, -13.436, 6.71], [-6.205, -10.749, 6.71], [-9.308, -10.749, 6.71], [-4.654, -8.062, 6.71], [-7.756, -8.062, 6.71], [-3.102, -5.375, 6.71], [-6.205, -5.375, 6.71], [-1.551, -2.688, 6.71], [-4.654, -2.688, 6.71], [-4.654, 2.687, 6.71], [-3.102, -0.0, 6.71], [-10.86, -22.393, 7.956], [-9.308, -19.706, 7.956], [-12.411, -19.706, 7.956], [-7.757, -17.018, 7.956], [-10.86, -17.018, 7.956], [-10.86, -11.644, 7.956], [-9.308, -14.331, 7.956], [-9.308, -8.957, 7.956], [-7.757, -11.644, 7.956], [-7.757, -6.27, 7.956], [-6.206, -8.957, 7.956], [-6.206, -3.583, 7.956], [-4.654, -6.27, 7.956], [-4.654, -0.896, 7.956], [-3.103, -3.583, 7.956], [-3.103, 1.791, 7.956], [-1.551, -0.896, 7.956], [-13.962, -20.589, 10.422], [-12.419, -17.914, 10.436], [-10.857, -20.6, 10.43], [-10.851, -15.228, 10.419], [-9.304, -17.912, 10.415], [-9.295, -12.533, 10.422], [-7.754, -15.217, 10.421], [-7.769, -9.831, 10.421], [-6.211, -12.526, 10.423], [-6.214, -7.151, 10.431], [-4.664, -9.832, 10.431], [-4.648, -4.486, 10.43], [-7.752, -4.477, 10.429], [-3.094, -1.786, 10.418], [-6.198, -1.802, 10.417], [-1.554, 0.891, 10.427], [-4.65, 0.898, 10.425], [-12.416, -21.487, 11.651], [-10.865, -18.804, 11.637], [-13.958, -18.803, 11.705], [-9.298, -16.113, 11.668], [-12.413, -16.119, 11.668], [-7.754, -13.426, 11.682], [-10.844, -13.43, 11.627], [-6.207, -10.715, 11.639], [-9.305, -10.723, 11.662], [-4.674, -8.058, 11.666], [-7.781, -8.033, 11.661], [-3.083, -5.379, 11.673], [-6.196, -5.373, 11.676], [-1.541, -2.683, 11.636], [-4.654, -2.699, 11.654], [-0.015, -0.003, 11.649], [-3.091, -0.005, 11.686], [-10.885, -22.403, 12.876], [-9.347, -19.657, 12.908], [-12.38, -19.709, 12.926], [-7.725, -17.003, 12.861], [-10.844, -17.025, 12.876], [-10.822, -11.653, 12.868], [-9.323, -14.3, 12.924], [-9.329, -8.923, 12.916], [-7.728, -11.601, 12.896], [-7.767, -6.225, 12.917], [-6.262, -8.921, 12.913], [-6.206, -3.605, 12.939], [-4.626, -6.294, 12.902], [-4.659, -0.915, 12.87], [-3.084, -3.552, 12.857], [-3.12, 1.821, 12.864], [-1.542, -0.93, 12.961], [-17.336, -19.593, 15.147], [-23.898, -41.25, 15.316], [-21.427, -27.619, 15.148], [-17.048, -24.868, 15.092], [-24.25, -36.164, 15.456], [-21.625, -32.098, 14.935], [-17.137, -22.0, 15.51], [-23.956, -43.758, 15.387], [-20.557, -29.92, 15.223], [-16.541, -27.198, 15.439], [-24.437, -38.657, 15.131], [-20.038, -36.557, 14.945], [-15.009, -20.986, 15.105], [-26.49, -39.891, 15.146], [-18.547, -28.68, 15.052], [-19.067, -23.47, 15.039], [-22.264, -37.285, 15.095], [-24.095, -31.656, 15.233], [-14.898, -23.582, 15.182], [-26.148, -42.393, 15.18], [-18.725, -31.953, 15.183], [-19.246, -26.248, 15.199], [-21.92, -39.769, 15.182], [-22.181, -34.561, 15.185], [-15.635, -22.427, 17.445], [-27.018, -41.227, 17.409], [-19.223, -30.453, 17.36], [-19.782, -25.072, 17.458], [-22.882, -38.501, 17.352], [-23.344, -33.152, 17.258], [-15.464, -25.16, 17.275], [-15.914, -19.77, 17.317], [-18.985, -33.127, 17.461], [-19.601, -27.814, 17.318], [-22.578, -41.199, 17.415], [-23.023, -35.77, 17.484], [-18.109, -21.024, 17.498], [-24.742, -42.541, 17.459], [-21.658, -29.079, 17.364], [-17.622, -26.374, 17.459], [-25.199, -37.194, 17.459], [-20.985, -34.469, 17.424], [-17.733, -23.723, 17.376], [-13.572, -21.086, 17.398], [-21.31, -31.751, 17.391], [-17.219, -29.042, 17.364], [-24.941, -39.886, 17.374], [-20.77, -37.198, 17.356], [-18.503, -22.454, 19.544], [-25.226, -43.951, 19.544], [-22.123, -30.516, 19.544], [-17.986, -27.828, 19.544], [-25.743, -38.577, 19.544], [-21.606, -35.89, 19.544], [-14.108, -22.454, 19.544], [-25.485, -41.264, 19.544], [-17.728, -30.516, 19.544], [-18.245, -25.141, 19.544], [-21.348, -38.577, 19.544], [-21.865, -33.203, 19.544], [-16.176, -23.798, 19.544], [-27.553, -42.608, 19.544], [-19.796, -31.859, 19.544], [-20.313, -26.485, 19.544], [-23.416, -39.92, 19.544], [-23.933, -34.546, 19.544], [-16.435, -21.111, 19.545], [-23.158, -42.608, 19.545], [-20.055, -29.172, 19.545], [-15.918, -26.485, 19.545], [-23.675, -37.233, 19.545], [-19.538, -34.546, 19.545], [-17.297, -19.767, 21.69], [-24.019, -41.264, 21.69], [-20.916, -27.828, 21.69], [-16.779, -25.141, 21.69], [-24.536, -35.89, 21.69], [-20.399, -33.203, 21.69], [-17.038, -22.454, 21.69], [-23.761, -43.951, 21.69], [-20.658, -30.516, 21.69], [-16.521, -27.828, 21.69], [-24.278, -38.577, 21.69], [-20.141, -35.89, 21.69], [-14.97, -21.111, 21.69], [-26.346, -39.921, 21.69], [-18.589, -29.172, 21.69], [-19.107, -23.798, 21.69], [-22.209, -37.233, 21.69], [-22.726, -31.859, 21.69], [-14.711, -23.798, 21.69], [-26.088, -42.608, 21.69], [-18.331, -31.859, 21.69], [-18.848, -26.485, 21.69], [-21.951, -39.92, 21.69], [-22.468, -34.546, 21.69]]}, "work_of_adhesion_is_capped": "The calculated work to part is larger than the metal's own work of cohesion, so the work of adhesion is the latter. The work to part is the interface's, and a margin of under about 0.1 J/m² doesn't settle which would break first.", "notes_on_the_results": {"warnings": ["The first layer's atoms have moved sideways against one another by 0.5 Å in rms, so that layer has turned or rearranged under the rest of the film, and the results are for that structure. In PET-MAD this placing takes 3.67 J/m² to part, against a median of 3.65 for all 16.", "Relaxed from where they part, the two sides would give 4.31 J/m². The work to part is less, since a side lies lower when it's relaxed as it was first made."]}, "run_times": ["search of a film's placings with PET-MAD (198 atoms): 187 s on 16 vCPUs (AMD EPYC).", "r²SCAN+rVV10 relaxation of a slab, 5 runs (96 to 198 atoms): 154 to 1,649 s each on 16 vCPUs (AMD EPYC, Intel Xeon)."]}